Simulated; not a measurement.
{"formula": "BiFeSbO6", "space_group": "P312", "property": "optical response and colour of a metal", "method": {"name": "r²SCAN+U (U = 2.5 eV on Fe)", "program": "dft", "known_error": "In our tests on 21 metals, its reflectance near 633 nm missed the measured one by 4 percentage points in the median, but by 19 to 28 in copper, TiN and AuAl₂, and in an earlier test by 38 in VN."}, "notes": ["The spectrum is that of independent particles, without local fields or spin–orbit coupling. The free electrons' damping isn't calculated, but taken as 0.1 eV. The transitions between bands are smeared by 0.1 eV, and their lifetimes, which would smooth peaks and dips, are left out.", "A reflectance is a flat surface's at normal incidence, and the colour is that of its mirror reflection in daylight. They and ε are means over polarisations. The film is free-standing and has that mean ε, and the sunlight is AM1.5G. The sphere is far smaller than the wavelength, and a value for a range is a mean over photon energy. The dip is the lowest clear local minimum from 390 to 750 nm, and its place is only rough.", "These are the figures of the magnetic order that is given, and can change much with that order. The plasma energy and colour can be far off if the moments are false.", "The lowest plasmon is taken as the first energy at which ε₁ rises through zero with an ε₂ under 2, or under 5 if that zero is sharp. The strongest peak of energy loss can lie far higher. Over 8 eV ε₁ often grazes zero, so the plasmon can be many eV wide, and another zero could have counted. Its energy hasn't been tested against measurement.", "The remaining notes are on the crystal's structure and ground state.", "r²SCAN+U can choose the wrong magnetic order, or give one to a crystal that really has none."], "caution": "The crystal's structure or ground state is in some doubt; see the notes after the results.", "structure": {"cell": {"a": 5.22, "c": 4.781}, "sites": [["Bi", "1a", 0, 0, 0], ["Fe", "1d", "1/3", "2/3", 0.5], ["Sb", "1f", "2/3", "1/3", 0.5], ["O", "6l", 0.3602, 0.0009, 0.2751]], "relaxed_in": "r²SCAN+U (U = 2.5 eV on Fe)", "starting_structure": "a calculated one, made by putting other elements into a structure from the Materials Project or the Crystallography Open Database and relaxing it with the learned potential PET-OMat"}, "values": {"unscreened_plasma_energy_of_free_electrons_eV": 1.93, "least_unscreened_plasma_energy_over_polarisations_eV": 1.79, "polarisation_of_plasmon_and_onset": "along c", "lowest_plasmon_eV": 17.56, "interband_onset_eV": null, "reflectance_percent": {"450 nm": 17, "550 nm": 17, "633 nm": 12, "650 nm": 11}, "permittivity_at_633_nm": {"ε1": 3.6, "ε2": 1.5}, "dip_in_reflectance": {"wavelength_nm": 700, "reflectance_percent": 11}, "interband_ε2": {"0.5 eV": 7.6, "0.75 eV": 9.1, "1 eV": 9.3, "1.25 eV": 3.9, "1.5 eV": 2.5, "2 eV": 1.4, "3 eV": 2.5, "5 eV": 2.7}, "colour_CIELAB": {"L*": 47, "a*": -9, "b*": -3, "C*": 9}, "sunlight_absorbed_by_an_opaque_piece_percent": 78, "daylight_through_a_10_nm_film_percent": 78, "width_of_hyperbolic_range_eV": 0.0, "absorption_of_a_small_sphere_in_water_um2_per_um3": {"400 to 700 nm": 9.3, "700 to 1350 nm": 13}, "mean_interband_ε2_from_800_to_2500_nm": 6.7}, "ground_state": {"method": "r²SCAN+U", "program": "dft", "energy_above_hull_meV_per_atom": 62, "magnetic_order": "ferromagnetic"}, "notes_on_the_results": {"notes": ["The free electrons' plasma energy is 1.93 eV (1.8 across c and 2.2 along c). The plasmon is given for light polarised along c, where the crystal conducts best. That polarisation's ε₁ first rises through zero at 0.71 eV, but with an ε₂ of 10 that is too damped to count as a plasmon. The lowest zero that is sharp, or has little loss, is the plasmon at 17.56 eV.", "Up to 8 eV, the mean ε₂ of the transitions between bands has local peaks of 9.6 at 0.9 eV, 3.2 at 2.6 eV, 3.6 at 3.8 eV and 5.3 at 6.4 eV. For light polarised along c, the ε₂ of the transitions between bands is already over 1 at 0.3 eV, the lowest energy that is looked at, so no onset is given. But it falls under 1 higher up. Counting only energies below 5 eV, it stays there longest from 1.96 eV, and that stretch ends at 2.16 eV. A clear window, in which it stays under 1 just above the plasmon, is looked for only where the plasmon lies under 5 eV.", "At 633 nm, depending on the polarisation, it reflects 13% across c and 9% along c, a contrast of 4 points.", "Between 0.5 and 5 eV, a small sphere of it in water absorbs with its most prominent peak at 1.26 eV, where its cross-section for each volume is 21 μm² per μm³ and ε is −2.4 + 3.6i for the polarisation that absorbs most. The sphere's plasmon needs ε₁ near −3.5 and a small ε₂.", "From 0.96 eV to 1.43 eV, ε₁ is negative for one polarisation and positive for another, and that is the widest of several such stretches. But to count as hyperbolic it has to be larger in size than ε₂ in both, and no such range is 0.05 eV wide. Within that stretch it comes nearest at 1.33 eV, where ε is 1.5 + 3.7i across c and −1.2 + 2.8i along c.", "The remaining notes are on the crystal's structure and ground state.", "The crystal comes out as a metal with its U, which suits insulators: a U favours moments, and an order of charges or orbitals that would open a gap can be missed."]}, "run_times": {"this_property": ["r²SCAN+U single point with independent-particle optics (9 atoms, 1,584 k-points, 42 empty bands, spin-polarised): 18 min on 16 vCPUs (AMD EPYC)."]}}